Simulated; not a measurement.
{"formula": "Na3VF6", "space_group": "P2_1/c", "property": "dielectric response", "method": {"name": "r²SCAN+U (U = 1 eV on V) finite displacements for the vibrations and the Born charges, by forces and Berry phases, and HSE06 perturbation theory for the electronic permittivity, at 0 K, in its magnetic order", "program": "dft", "known_error": "In our tests of this method on magnetic insulators in which HSE06 gave a value, most of them with a U, the electronic permittivity was typically 5% from the measured one (12 crystals, whose mean errors reached 10%), and the static one typically 7% (15, many measured at room temperature, whose mean errors reached 21%)."}, "notes": ["Perturbation theory here doesn't take r²SCAN with spin, so the electronic permittivity is HSE06's, on the same structure.", "The indices and the reflectance, at normal incidence, hold well below the gap and above the vibrations, and the polarisability is by Clausius and Mossotti's relation. A single permittivity is a mean over directions, and the single index and the reflectance follow from the mean electronic permittivity. The principal indices are listed lowest first, and the birefringence is their spread.", "Tensors have x along a and y in the plane of a and b, and a Born tensor is that of the atom at its site's listed position, with a row for each direction of the field. An element's sites are numbered in the structure's order.", "The listed frequencies are harmonic, at Γ and transverse, with each degenerate set given once. Stability away from Γ wasn't calculated.", "The remaining notes are on the crystal's structure and ground state.", "In our tests on five chlorides and bromides, the gap in r²SCAN with a U was up to 1.5 eV too narrow. We have tested no fluoride, whose gap may be several eV too narrow.", "r²SCAN+U can choose the wrong magnetic order, or give one to a crystal that really has none."], "caution": "The crystal's structure or ground state is in some doubt; see the notes after the results.", "structure": {"cell": {"a": 5.454, "b": 5.729, "c": 9.534, "beta": 124.1}, "sites": [["Na", "2a", 0, 0, 0], ["Na", "4e", 0.2225, 0.0635, 0.7443], ["V", "2d", 0.5, 0, 0.5], ["F", "4e", 0.1553, 0.18, 0.4443], ["F", "4e", 0.2563, 0.7199, 0.4257], ["F", "4e", 0.3956, 0.0584, 0.2711]], "relaxed_in": "r²SCAN+U (U = 1 eV on V)", "starting_structure": "a calculated one from the Materials Project"}, "values": {"static_permittivity": 6.9, "electronic_permittivity": 1.98, "ionic_permittivity": 4.92, "refractive_index": 1.41, "principal_refractive_indices": [1.404, 1.406, 1.411], "birefringence": 0.007, "reflectance_below_the_gap": 0.029, "electronic_polarisability_Å3_per_formula_unit": 7.25, "static_permittivity_tensor": [[5.39, 0, -0.65], [0, 5.4, 0], [-0.65, 0, 9.93]], "electronic_permittivity_tensor": [[1.98, 0, 0.01], [0, 1.98, 0], [0.01, 0, 1.98]], "born_charges_e": [{"site": "Na1", "mean": 1.11, "tensor": [[1.09, 0.04, -0.07], [-0.05, 1.13, 0.01], [0.07, 0.04, 1.1]]}, {"site": "Na2", "mean": 1.07, "tensor": [[1.08, 0.01, 0.04], [0.04, 1.07, 0.03], [-0.01, 0.07, 1.08]]}, {"site": "V", "mean": 3.03, "tensor": [[3.05, 0.04, 0.04], [-0.01, 3.03, 0.01], [0.01, 0.05, 3.01]]}, {"site": "F1", "mean": -1.05, "tensor": [[-1.32, 0.36, -0.16], [0.37, -1.0, 0.11], [-0.15, 0.08, -0.82]]}, {"site": "F2", "mean": -1.06, "tensor": [[-0.98, -0.34, -0.13], [-0.34, -1.36, -0.25], [-0.14, -0.24, -0.83]]}, {"site": "F3", "mean": -1.04, "tensor": [[-0.84, -0.03, 0.27], [0, -0.79, 0.15], [0.26, 0.15, -1.48]]}], "infrared_active_frequencies_cm-1": [71, 75, 122, 124, 142, 149, 151, 166, 175, 180, 199, 199, 211, 219, 231, 231, 243, 249, 249, 265, 274, 287, 290, 314, 318, 327, 336, 481, 494, 501, 518, 529, 545], "permittivity_that_each_adds": [1.57, 0.15, 0.12, 0.0, 0.44, 0.05, 0.03, 0.47, 0.12, 0.01, 0.0, 0.34, 0.13, 0.01, 0.01, 0.01, 0.13, 0.13, 0.07, 0.18, 0.02, 0.05, 0.09, 0.03, 0.01, 0.03, 0.0, 0.2, 0.25, 0.19, 0.0, 0.09, 0.0], "other_optical_frequencies_cm-1": [80, 84, 92, 134, 140, 149, 163, 164, 198, 199, 207, 209, 256, 257, 270, 282, 291, 294, 341, 355, 370, 423, 529, 531], "highest_polar_longitudinal_frequency_cm-1": 611}, "ground_state": {"method": "r²SCAN+U", "program": "dft", "energy_above_hull_meV_per_atom": 0, "magnetic_order": "ferromagnetic", "kind_of_order_is_decided_in_this_method": false}, "notes_on_the_results": {"notes": ["Of the 4.92 that the ions add to the mean permittivity, 1.57 comes from the vibration at 71 cm⁻¹ (kinetic energy 58% F, 22% Na and 20% V), 0.47 from that at 166 cm⁻¹ (51% Na and 46% F) and 0.44 from that at 142 cm⁻¹ (58% Na, 25% F and 17% V). The polar vibrations' mean frequency, weighted by what each adds and taken over inverse squares, is 108 cm⁻¹.", "The lowest optical vibration's kinetic energy is 58% F, 22% Na and 20% V, and the highest one's 53% F and 47% V.", "The structure's symmetry forbids piezoelectricity.", "For comparison, the crystal was relaxed again and calculated wholly in PBEsol, with a U of 2.4 eV on V. Its volume there is 1.9% larger. Its gap on the k-mesh is then 1.89 eV. That gives a mean electronic permittivity of 2.13 and a static one of 7.87, with the lowest vibration at 66 cm⁻¹. That relaxation, and any run in PBEsol with phonons or Berry phases, count in this record's times, but not in its values.", "The remaining notes are on the crystal's structure and ground state.", "The magnetic order is undecided, since the lowest states are too close to rank with confidence."]}, "run_times": {"this_property": ["r²SCAN+U finite-difference Γ-point phonons with their ground state (20 atoms, 75 k-points, spin-polarised): 5.0 min on 16 vCPUs (AMD EPYC).", "r²SCAN+U single point with Berry-phase polarisation, 31 runs (20 atoms, 120 k-points, spin-polarised): 18 s to 1.8 min each on 16 vCPUs, summing to 31 min.", "HSE06 single point (20 atoms, 24 k-points, spin-polarised): 87 s on 16 vCPUs (AMD EPYC).", "HSE06 DFPT permittivity and Born charges with their ground state (20 atoms, 24 k-points, further k-points of its own for the field's response, spin-polarised): 5.6 min on 32 vCPUs (Intel Xeon).", "PBEsol+U single point, 4 runs (20 atoms, spin-polarised): from 9 s (24 k-points, light settings) to 16 s (36 k-points) on 4 vCPUs (AMD EPYC), summing to 45 s.", "PBEsol+U single point (20 atoms, 150 k-points, spin-polarised): 16 s on 16 vCPUs (AMD EPYC).", "PBEsol+U search for the lowest filling of the orbitals, 2 runs (20 atoms, 12 k-points, spin-polarised, light settings): 8 to 81 s each on 4 vCPUs (AMD EPYC).", "PBEsol+U relaxation (20 atoms, 36 k-points, spin-polarised, 5 steps): 13 s on 16 vCPUs (AMD EPYC).", "PBEsol+U single point with band energies, 2 runs (20 atoms, 150 k-points, spin-polarised): 17 s (bands at 36 k-points) and 24 s (bands at 97 k-points) on 16 vCPUs (AMD EPYC).", "PBEsol+U DFPT Γ-point phonons, permittivity and Born charges with their ground state (20 atoms, 75 k-points, spin-polarised): 11 min on 16 vCPUs (AMD EPYC).", "Together these used 16 vCPU-hours."]}}